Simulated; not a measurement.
{"formula": "MgNbCoIr", "space_group": "F-43m", "property": "optical response and colour of a metal", "method": {"name": "r²SCAN", "program": "dft", "known_error": "In our tests on 21 metals, its reflectance near 633 nm missed the measured one by 4 percentage points in the median, but by 19 to 28 in copper, TiN and AuAl₂, and in an earlier test by 38 in VN."}, "notes": ["The spectrum is that of independent particles, without local fields or spin–orbit coupling. The free electrons' damping isn't calculated, but taken as 0.1 eV. The transitions between bands are smeared by 0.1 eV, and their lifetimes, which would smooth peaks and dips, are left out.", "A reflectance is a flat surface's at normal incidence, and the colour is that of its mirror reflection in daylight. They and ε are means over polarisations. The film is free-standing and has that mean ε, and the sunlight is AM1.5G. The sphere is far smaller than the wavelength, and a value for a range is a mean over photon energy.", "These are the figures of the magnetic order that is given, and can change much with that order. The plasma energy and colour can be far off if the moments are false. Its magnetic order, with its orbitals, has less symmetry than the structure, and so adds to any difference between polarisations. Domains, or warmth, would average that part out.", "The lowest plasmon is taken as the first energy at which ε₁ rises through zero with an ε₂ under 2, or under 5 if that zero is sharp. The strongest peak of energy loss can lie far higher. Over 8 eV ε₁ often grazes zero, so the plasmon can be many eV wide, and another zero could have counted. Its energy hasn't been tested against measurement.", "The remaining notes are on the crystal's structure and ground state.", "r²SCAN can give a metal moments that are too large, or that the real one lacks, and can choose the wrong order."], "structure": {"cell": {"a": 6.195}, "sites": [["Mg", "4a", 0, 0, 0], ["Nb", "4b", 0.5, 0.5, 0.5], ["Co", "4c", 0.25, 0.25, 0.25], ["Ir", "4d", 0.75, 0.75, 0.75]], "relaxed_in": "r²SCAN", "starting_structure": "a calculated one from the Alexandria database"}, "values": {"unscreened_plasma_energy_of_free_electrons_eV": 2.68, "lowest_plasmon_eV": 15.87, "interband_onset_eV": null, "reflectance_percent": {"450 nm": 58, "550 nm": 52, "633 nm": 51, "650 nm": 51}, "permittivity_at_633_nm": {"ε1": 16, "ε2": 23}, "interband_ε2": {"0.5 eV": 43, "0.75 eV": 36, "1 eV": 25, "1.25 eV": 16, "1.5 eV": 20, "2 eV": 23, "3 eV": 28, "5 eV": 11}, "colour_CIELAB": {"L*": 78, "a*": 1, "b*": -5, "C*": 5}, "sunlight_absorbed_by_an_opaque_piece_percent": 47, "daylight_through_a_10_nm_film_percent": 16, "width_of_hyperbolic_range_eV": null, "absorption_of_a_small_sphere_in_water_um2_per_um3": {"400 to 700 nm": 7.5, "700 to 1350 nm": 3.9}, "mean_interband_ε2_from_800_to_2500_nm": 27}, "ground_state": {"method": "r²SCAN", "program": "dft", "energy_above_hull_meV_per_atom": 0, "magnetic_order": "antiferromagnetic"}, "notes_on_the_results": {"notes": ["The free electrons' plasma energy is 2.68 eV (2.8 along a, 2.8 along b and 2.5 along c). The mean ε₁ first rises through zero at 0.37 eV, but with an ε₂ of 59 that is too damped to count as a plasmon. The lowest zero that is sharp, or has little loss, is the plasmon at 15.87 eV.", "Up to 8 eV, the mean ε₂ of the transitions between bands has a local peak of 30 at 2.7 eV. It is already over 1 at 0.3 eV, the lowest energy that is looked at, so no onset is given. A clear window, in which it stays under 1 just above the plasmon, is looked for only where the plasmon lies under 5 eV.", "Between 0.5 and 5 eV, a small sphere of it in water absorbs with its most prominent peak at 1.16 eV, where its cross-section for each volume is 4.4 μm² per μm³ and ε is 6.4 + 19i for the polarisation that absorbs most. By 5 eV that cross-section has risen further, to 48. The sphere's plasmon needs ε₁ near −3.5 and a small ε₂.", "From 0.32 eV to 0.40 eV, ε₁ is negative for one polarisation and positive for another. But to count as hyperbolic it has to be larger in size than ε₂ in both, and no such range is 0.05 eV wide. Within that stretch it comes nearest at 0.35 eV, where ε is −7.4 + 64i along a and 5.6 + 55i along c.", "The order of its spins splits polarisations that the structure makes alike, so its contrast between polarisations and any hyperbolic range may owe something to that order, and aren't given as values."]}, "run_times": {"this_property": ["r²SCAN single point with independent-particle optics (8 atoms, 720 k-points, 180-point k-mesh for the optics, 125 bands, k·p interpolation between the k-points, spin-polarised): 3.0 min on 4 vCPUs (AMD EPYC)."]}}